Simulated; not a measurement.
{"formula": "YScS2Br2", "space_group": "Pmm2", "property": "band gap", "method": {"name": "HSE06, without phonons or spin–orbit coupling, but for the values that name the coupling", "program": "dft", "known_error": "In our tests on 150 semiconductors to which it gave 1 to 4 eV, HSE06 missed the measured gap by 0.3 eV on average, and was up to about 1 eV too narrow in ionic ones."}, "notes": ["Coordinates of k are in the reciprocal axes of the conventional cell."], "values": {"band_gap_eV": 3.23, "gap_type": "indirect", "valence_top_at": "Γ", "conduction_bottom_at": "zone-boundary point k = (0.5, 0, 0)", "least_direct_gap_eV": 3.37, "least_direct_gap_at": "Γ", "band_gap_with_spin_orbit_eV": 3.18}, "structure": {"cell": {"a": 3.902, "b": 5.233, "c": 8.03}, "sites": [["Y", "1a", 0, 0, 0], ["Sc", "1d", 0.5, 0.5, 0.2714], ["S", "1b", 0, 0.5, 0.0586], ["S", "1c", 0.5, 0, 0.2363], ["Br", "1b", 0, 0.5, 0.499], ["Br", "1c", 0.5, 0, 0.7519]], "relaxed_in": "r²SCAN+rVV10", "starting_structure": "a calculated one from the Open Quantum Materials Database"}, "ground_state": {"method": "r²SCAN+rVV10", "program": "dft", "energy_above_hull_meV_per_atom": 26, "band_gap_eV": 2.52, "magnetic_order": "none"}, "notes_on_the_results": {"notes": ["The gap with spin–orbit coupling is HSE06's, less the 0.05 eV that the coupling takes from the gap in r²SCAN on this structure."]}, "run_times": {"this_property": ["HSE06 single point with band energies (6 atoms, 64 k-points, bands at 3 k-points): 18 s on 16 vCPUs (Intel Xeon).", "r²SCAN single point, 2 runs (6 atoms): 6 s (48 k-points) and 9 s (240 k-points) on 4 vCPUs (Intel Xeon).", "r²SCAN single point with band energies, 3 runs (6 atoms, 48 k-points): from 7 s (bands at 7 k-points) to 13 s (bands at 88 k-points) on 4 vCPUs (Intel Xeon), summing to 28 s.", "r²SCAN+SOC single point with band energies (6 atoms, 48 k-points, with a search for the band edges over many further k-points): 7 s on 16 vCPUs (AMD EPYC).", "Together these used 9.5 vCPU-minutes.", "Of these, the runs added for a study of the band edges with spin–orbit coupling (methods run: r²SCAN, r²SCAN+SOC) used 4.7 vCPU-minutes.", "A calculation may also rest on runs that weren't added for it."]}}